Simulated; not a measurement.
{"formula": "Zr2TiPd3", "space_group": "Cmmm", "property": "magnetic ground state among collinear orders", "method": {"name": "r²SCAN", "program": "dft", "known_error": "On metals with no moment on V to Ni or in an f shell in our tests, it told rightly whether a magnet has a net moment or is an antiferromagnet in 4 of 7, gave moments to 7 of 18 that have no magnetic order, and made weak magnets' moments several times too large. Its competing phases and elements may have used any of our builds. Put on one zero, their energies agreed within 0.13 meV per atom in nine of ten, but about one magnetic run in fifty ended in another state."}, "notes": ["The moments are spins alone, and a site's is that within a sphere whose radius is about 0.4 of its atom's shortest bond.", "A label such as Pd1 counts that element's sites, in the structure's order.", "The polarisation is averaged over about 0.1 eV."], "caution": "Some of these results are doubtful; see the notes after them.", "structure": {"cell": {"a": 4.45, "b": 14.398, "c": 3.318}, "sites": [["Zr", "4i", 0, 0.3263, 0], ["Ti", "2a", 0, 0, 0], ["Pd", "2c", 0.5, 0, 0.5], ["Pd", "4j", 0, 0.138, 0.5]], "relaxed_in": "r²SCAN", "starting_structure": "a calculated one from the Alexandria database"}, "values": {"magnetic_order": "ferromagnetic", "kind_of_order_is_decided_in_this_method": false, "net_moment_μB_per_formula_unit": 1.26, "magnetisation_T": 0.14, "site_moments_μB": {"Zr": 0.31, "Ti": 0.16, "Pd1": 0.06}, "spin_polarisation_at_fermi_level_percent": 16, "list_of_orders": [{"order": "parallel spins", "energy_meV_per_magnetic_atom": 0}, {"order": "spins opposed in none of the Zr–Zr pairs at 3.13 Å, all at 3.32 Å and none at 5.00 Å (no moment on Ti)", "energy_meV_per_magnetic_atom": 4.1}, {"order": "spins opposed in half of the Zr–Zr pairs at 3.13 Å, none at 3.32 Å and none at 5.00 Å (0.2 μB on Zr and no moment on Ti)", "energy_meV_per_magnetic_atom": 13.6}, {"order": "spins opposed in half of the Zr–Zr pairs at 3.13 Å, none at 3.32 Å and all at 5.00 Å (0.2 μB on Zr and no moment on Ti)", "energy_meV_per_magnetic_atom": 14.0}]}, "ground_state": {"method": "r²SCAN", "program": "dft", "energy_above_hull_meV_per_atom": 92}, "notes_on_the_results": {"notes": ["By their coarse meshes of k-points, the list's energies can be several meV off.", "The magnetic order is undecided, since the lowest states are too close to rank with confidence. One of them has opposed spins and no net moment, and the values are for another. DFT often gives a metal weak moments that the real one lacks, so this one's may not be real.", "This is the lowest state found from 15 collinear starts. The list's distances and energies, per Zr or Ti atom, are from rougher runs with fewer k-points, on the structure relaxed from parallel spins. With the two compared states relaxed and with the full k-points, the best other state lies 2.9 meV per Zr or Ti atom higher. The list leaves out the state without moments, which lies at +19.8."]}}